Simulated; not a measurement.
{"material": "amorphous SiO₂/largely crystalline HfO₂ with an oxide layer of In", "family": "dipole layers between amorphous silica and largely crystalline hafnia", "design": {"dopant": "In", "codopant": null, "share": 50}, "added_cations_1e14_per_cm2": {"In": 7.26}, "method": "Learned potentials made this structure. NEP89 quenched the two films, and PET-MAD relaxed them, and then, with every mass set to 25 u, melted the middle of the stack at 5000 K, held it at 3200 K for 4.5 ps, cooled it to 1400 K in 9 ps and then to 100 K, and relaxed it. r²SCAN at 500 eV (PAW, Γ point, dipole correction) then relaxed it for up to 12 steps, towards 0.12 eV/Å. Atoms tagged 0 stayed where the potentials put them, and those tagged 2 moved as one body. The undoped stacks' and crystalline oxides' values were calculated beforehand in the DFT code, with the same PAW files. A threshold shift is the vacuum step of a blank, which is the same stack with a layer of HfO₂, less this stack's.", "check_against_measurements": "This method missed its check: for six elements, differences between mean shifts were 0.32 V off, where 0.25 was allowed and predicting no change gives 0.44. That supports a large change's direction, and not its size. The other quantities are unchecked. No measured shift was compared for In.", "limits": "There is no silicon channel, gate metal or fixed charge, and the layer was put at the interface by hand. The potentials have no explicit long-range electrostatics. PET-MAD's energies favour large dipoles more than r²SCAN's do, so it probably exaggerates differences between layers. The slab's free faces can set its gap. The melt's height is fixed by an assumed volume for each oxide, which the added thickness mostly repeats.", "note": "This is one small glass. Its step scatters from glass to glass by 0.6 to 1.2 V, depending on the layer, so only the mean of many is a prediction. A state's shares are as the DFT code divides it among the atoms, and another division would give other shares.", "zero_of_the_shifts": "The blank only adds HfO₂ to HfO₂, which should shift nothing, yet its vacuum step lies 0.26 ± 0.05 V from that of the stack with no layer, for an unknown cause. So the zero of these shifts is unsure by about that much, and those from the blank were mostly more negative than the measured ones. This layer's mean shift is negative from the blank and positive from the stack with no layer, so the calculation doesn't show which way it moves a threshold.", "threshold_shift_of_all_cells_V": {"mean": -0.026, "standard_error": 0.066, "cells": 124, "mean_from_the_stack_with_no_layer": 0.25}, "r2SCAN": {"vacuum_step_hafnia_less_silica_eV": -0.972, "slab_gap_eV": 2.952, "highest_filled_state_shares": {"Si": 0.0, "O": 0.95, "Hf": 0.04, "In": 0.0}, "lowest_empty_state_shares": {"Si": 0.04, "O": 0.57, "Hf": 0.06, "In": 0.33}, "threshold_shift_V": -0.508, "largest_force_left_eV_per_angstrom": 0.108, "dopants": {"In": {"effective_coordination_number": 4.53, "oxygen_bond_angstrom": 2.117, "share_of_its_oxygens_on_Si": 0.46, "share_of_its_oxygens_on_Hf": 0.61}}, "Si_O_Si_bridges": 38, "oxygens_on_one_Si": 21, "O_O_bonds": 0}, "structure_from_the_learned_potentials": {"cell_angstrom": [10.5, 10.5, 29.0], "elements": "Si O Si O O O O O O Si O O Si O O O Si O O O Si O O O Si O O O O O Si O Si Si Si Si Si Si O O O O O Si Si O O O Si O O Si O Si Si O O Si O Si O O O O Si O O O O O Si O O Hf O O O O O O O O Hf Hf O Hf O O Hf O O O O O O O O O Hf Hf Hf Hf Hf Hf Hf O Hf O O O O O Hf Hf Hf Hf O O O Hf O O O Hf O O O Hf O O O O O Hf Hf O O O O Hf O Hf O O O In In O In O O In O O O O O In In In O O O In", "tags": "00101001100001000111111100000101000011100011011011010110011001000110111021122122111211212121211222121211122111121121221122221122221212211212122111111111111111111111", "positions_angstrom": [[4.132, 8.754, 5.868], [2.688, 8.373, 5.166], [8.271, 7.147, 11.313], [7.721, 10.191, 6.229], [1.648, 8.67, 11.598], [3.812, 10.216, 6.476], [1.936, 1.716, 5.986], [3.377, 5.549, 12.035], [3.86, 10.132, 12.242], [5.612, 3.394, 6.58], [0.353, 2.418, 8.076], [10.269, 0.332, 6.582], [8.254, 7.881, 8.403], [9.405, 3.228, 10.167], [8.756, 3.938, 7.838], [3.432, 5.638, 8.286], [9.342, 2.672, 8.669], [1.99, 3.238, 10.184], [0.721, 4.287, 16.565], [6.862, 3.297, 10.559], [4.363, 6.296, 11.028], [5.121, 5.099, 10.184], [8.577, 3.141, 12.501], [1.232, 6.627, 9.833], [0.407, 1.832, 6.538], [3.043, 1.366, 8.255], [9.001, 9.326, 8.386], [4.945, 4.82, 6.156], [0.233, 7.231, 5.487], [8.315, 5.498, 11.392], [9.237, 6.753, 5.926], [3.649, 7.389, 9.984], [8.638, 3.799, 6.211], [2.546, 6.866, 8.911], [3.883, 5.871, 6.731], [1.753, 7.31, 6.013], [0.78, 7.342, 11.22], [8.265, 3.888, 11.133], [4.427, 2.381, 10.358], [9.83, 2.774, 5.71], [2.514, 5.866, 5.836], [5.71, 3.415, 8.184], [0.921, 1.175, 15.436], [2.222, 1.533, 14.399], [7.04, 8.724, 6.01], [8.431, 5.76, 14.763], [8.442, 2.897, 15.122], [8.46, 1.379, 8.191], [5.475, 3.595, 9.779], [2.636, 2.877, 15.391], [4.424, 7.41, 6.756], [7.836, 10.179, 16.61], [5.634, 8.903, 5.206], [6.186, 5.598, 18.033], [1.827, 4.249, 15.342], [9.16, 6.843, 7.549], [8.917, 5.226, 5.498], [2.821, 1.926, 9.806], [7.664, 7.464, 9.842], [3.354, 1.25, 6.687], [6.888, 8.104, 7.531], [9.746, 7.815, 11.168], [7.098, 3.296, 5.914], [4.581, 2.198, 6.175], [8.854, 0.055, 7.341], [0.882, 4.293, 14.008], [0.731, 6.087, 12.247], [1.863, 7.658, 7.633], [6.106, 4.323, 17.085], [5.394, 7.185, 11.848], [2.263, 10.138, 11.93], [8.114, 7.74, 5.263], [9.176, 1.44, 23.78], [4.46, 10.089, 16.07], [8.494, 3.161, 17.83], [6.367, 1.438, 23.83], [9.177, 4.943, 23.778], [10.4, 5.113, 19.433], [1.437, 3.189, 22.018], [3.932, 8.439, 23.781], [9.094, 0.254, 13.387], [0.224, 8.108, 14.597], [10.261, 10.006, 14.684], [10.471, 10.187, 23.407], [2.739, 5.568, 15.41], [4.013, 6.899, 19.642], [3.927, 1.445, 23.776], [5.481, 1.45, 19.798], [7.804, 1.44, 22.307], [8.278, 8.986, 15.571], [3.968, 6.688, 21.821], [7.936, 9.894, 18.162], [9.183, 8.441, 23.78], [9.148, 0.631, 16.254], [8.006, 4.825, 20.245], [3.924, 4.943, 23.782], [6.366, 4.938, 23.831], [3.962, 3.196, 21.821], [7.789, 1.735, 13.552], [5.221, 6.689, 23.407], [4.108, 6.906, 15.811], [2.556, 4.94, 22.305], [9.772, 2.603, 16.55], [1.644, 4.734, 18.585], [9.2, 3.281, 19.671], [6.687, 3.19, 22.017], [10.474, 6.689, 23.402], [2.449, 6.54, 18.152], [8.119, 8.42, 20.282], [8.638, 1.375, 20.096], [0.641, 10.397, 18.51], [9.213, 3.188, 21.823], [9.268, 9.956, 19.589], [2.036, 1.414, 18.428], [7.804, 4.94, 22.306], [4.458, 10.294, 19.82], [9.216, 10.188, 21.823], [1.118, 4.94, 23.828], [6.362, 0.232, 16.225], [8.909, 6.644, 19.629], [1.117, 1.438, 23.834], [6.373, 8.441, 23.832], [6.69, 10.188, 22.015], [5.216, 3.19, 23.405], [3.073, 8.587, 16.446], [0.439, 2.67, 18.56], [6.692, 6.691, 22.02], [5.224, 10.188, 23.405], [1.44, 10.19, 22.018], [3.967, 10.186, 21.824], [2.676, 2.36, 12.967], [9.217, 6.691, 21.82], [3.639, 0.18, 17.894], [2.559, 8.441, 22.307], [2.553, 1.44, 22.308], [2.721, 1.205, 20.197], [2.81, 5.035, 20.214], [1.443, 6.691, 22.013], [3.633, 0.724, 14.755], [10.467, 3.188, 23.407], [10.228, 8.011, 18.919], [7.809, 8.44, 22.308], [1.124, 8.438, 23.83], [2.715, 8.506, 20.076], [3.034, 3.226, 18.293], [1.614, 8.5, 18.218], [5.616, 9.027, 12.554], [6.019, 2.835, 13.846], [10.313, 6.171, 14.109], [7.583, 6.387, 18.142], [5.17, 8.581, 14.799], [4.604, 3.289, 19.754], [6.358, 0.462, 12.704], [5.027, 6.732, 17.569], [5.409, 5.217, 19.463], [1.502, 0.163, 13.33], [7.66, 7.931, 12.616], [4.659, 1.7, 12.718], [1.885, 4.201, 12.016], [6.806, 4.304, 15.159], [2.212, 0.646, 10.638], [5.693, 6.076, 14.877], [5.236, 8.488, 19.631], [7.255, 7.451, 14.662]]}, "structure_after_r2SCAN": {"cell_angstrom": [10.5, 10.5, 29.0], "elements": "Si O Si O O O O O O Si O O Si O O O Si O O O Si O O O Si O O O O O Si O Si Si Si Si Si Si O O O O O Si Si O O O Si O O Si O Si Si O O Si O Si O O O O Si O O O O O Si O O Hf O O O O O O O O Hf Hf O Hf O O Hf O O O O O O O O O Hf Hf Hf Hf Hf Hf Hf O Hf O O O O O Hf Hf Hf Hf O O O Hf O O O Hf O O O Hf O O O O O Hf Hf O O O O Hf O Hf O O O In In O In O O In O O O O O In In In O O O In", "tags": "00101001100001000111111100000101000011100011011011010110011001000110111021122122111211212121211222121211122111121121221122221122221212211212122111111111111111111111", "positions_angstrom": [[4.132, 8.754, 5.868], [2.688, 8.373, 5.166], [8.401, 7.007, 11.311], [7.721, 10.191, 6.229], [1.809, 8.465, 11.651], [3.812, 10.216, 6.476], [1.936, 1.716, 5.986], [3.459, 5.553, 12.034], [4.167, 9.876, 12.154], [5.612, 3.394, 6.58], [0.353, 2.418, 8.076], [10.269, 0.332, 6.582], [8.254, 7.881, 8.403], [9.438, 3.163, 10.171], [8.756, 3.938, 7.838], [3.432, 5.638, 8.286], [9.342, 2.672, 8.669], [2.065, 3.022, 10.283], [1.301, 3.911, 16.608], [6.892, 3.211, 10.613], [4.437, 6.235, 10.968], [5.092, 4.972, 10.151], [8.692, 2.987, 12.51], [1.279, 6.513, 9.836], [0.407, 1.832, 6.538], [3.043, 1.366, 8.255], [9.001, 9.326, 8.386], [4.945, 4.82, 6.156], [0.233, 7.231, 5.487], [8.376, 5.372, 11.387], [9.237, 6.753, 5.926], [3.689, 7.358, 9.969], [8.638, 3.799, 6.211], [2.546, 6.866, 8.911], [3.883, 5.871, 6.731], [1.753, 7.31, 6.013], [0.902, 7.154, 11.277], [8.319, 3.771, 11.174], [4.545, 2.224, 10.329], [9.83, 2.774, 5.71], [2.514, 5.866, 5.836], [5.71, 3.415, 8.184], [1.41, 0.904, 15.449], [2.71, 1.236, 14.4], [7.04, 8.724, 6.01], [8.904, 5.466, 14.752], [8.958, 2.466, 15.107], [8.46, 1.379, 8.191], [5.523, 3.492, 9.782], [3.171, 2.592, 15.338], [4.424, 7.41, 6.756], [8.417, 9.736, 16.654], [5.634, 8.903, 5.206], [6.936, 5.011, 18.028], [2.326, 3.941, 15.325], [9.16, 6.843, 7.549], [8.917, 5.226, 5.498], [2.94, 1.758, 9.848], [7.786, 7.419, 9.865], [3.354, 1.25, 6.687], [6.888, 8.104, 7.531], [9.882, 7.66, 11.224], [7.098, 3.296, 5.914], [4.581, 2.198, 6.175], [8.854, 0.055, 7.341], [1.302, 4.031, 14.045], [0.844, 5.859, 12.254], [1.863, 7.658, 7.633], [6.764, 3.784, 17.033], [5.602, 7.033, 11.681], [2.558, 9.888, 11.907], [8.114, 7.74, 5.263], [9.992, 0.795, 23.797], [5.014, 9.718, 16.048], [9.162, 2.641, 17.906], [7.183, 0.793, 23.847], [9.993, 4.297, 23.794], [11.198, 4.505, 19.504], [2.253, 2.544, 22.035], [4.749, 7.794, 23.798], [9.531, -0.018, 13.414], [0.826, 7.861, 14.686], [10.747, 9.728, 14.685], [11.288, 9.542, 23.423], [3.218, 5.27, 15.333], [4.811, 6.29, 19.652], [4.744, 0.8, 23.793], [6.254, 0.818, 19.826], [8.621, 0.795, 22.324], [8.81, 8.611, 15.528], [4.784, 6.043, 21.838], [8.594, 9.313, 18.171], [9.999, 7.796, 23.797], [9.722, 0.213, 16.332], [8.793, 4.195, 20.269], [4.74, 4.298, 23.798], [7.182, 4.293, 23.848], [4.778, 2.551, 21.838], [8.172, 1.408, 13.514], [6.038, 6.044, 23.424], [4.651, 6.432, 15.981], [3.372, 4.295, 22.322], [10.348, 2.204, 16.505], [2.404, 4.133, 18.596], [9.981, 2.66, 19.695], [7.504, 2.544, 22.034], [11.29, 6.044, 23.419], [3.287, 5.916, 18.052], [8.899, 7.773, 20.288], [9.406, 0.747, 20.114], [1.34, 9.802, 18.59], [10.03, 2.543, 21.84], [9.97, 9.336, 19.577], [2.725, 0.815, 18.501], [8.62, 4.295, 22.323], [5.209, 9.686, 19.83], [10.032, 9.543, 21.84], [1.934, 4.295, 23.845], [6.927, -0.215, 16.301], [9.683, 6.004, 19.64], [1.933, 0.793, 23.851], [7.19, 7.796, 23.849], [7.507, 9.543, 22.032], [6.033, 2.545, 23.421], [3.704, 8.157, 16.542], [1.171, 2.129, 18.513], [7.508, 6.046, 22.037], [6.04, 9.543, 23.422], [2.257, 9.545, 22.035], [4.783, 9.541, 21.841], [3.094, 2.087, 12.954], [10.033, 6.046, 21.837], [4.353, -0.324, 17.927], [3.376, 7.796, 22.324], [3.369, 0.795, 22.324], [3.467, 0.571, 20.236], [3.577, 4.449, 20.206], [2.259, 6.046, 22.03], [4.073, 0.347, 14.778], [11.284, 2.543, 23.424], [10.946, 7.377, 18.843], [8.625, 7.795, 22.325], [1.94, 7.793, 23.847], [3.472, 7.86, 20.065], [3.77, 2.596, 18.335], [2.329, 7.89, 18.246], [5.877, 8.758, 12.619], [6.395, 2.44, 13.947], [10.814, 5.952, 14.253], [8.364, 5.736, 18.148], [5.647, 8.185, 14.821], [5.386, 2.665, 19.749], [6.716, 0.175, 12.655], [5.813, 6.201, 17.619], [6.183, 4.596, 19.46], [1.907, -0.079, 13.35], [7.824, 7.724, 12.658], [5.049, 1.441, 12.663], [2.155, 4.018, 12.055], [7.358, 3.945, 15.086], [2.435, 0.406, 10.628], [6.162, 5.672, 14.893], [6.002, 7.89, 19.685], [7.663, 7.122, 14.673]]}, "run_times": ["melt and quench of 2 cells with the learned potential PET-MAD, 64 runs (164 atoms): 2,241 to 4,167 s each on 4 vCPUs (AMD EPYC, Intel Xeon).", "r²SCAN relaxation, 127 runs (164 atoms): 98 to 1,196 s each on 16 vCPUs (AMD EPYC, Intel Xeon).", "HSE06 single point, 4 runs (164 atoms): 420 to 508 s each on 16 vCPUs (AMD EPYC)."]}